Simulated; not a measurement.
{"formula": "SrAg2RuF8", "space_group": "P2/m", "property": "refractive index and optical absorption", "method": {"name": "r²SCAN by independent particles, moved to HSE06's gap, without excitons, local fields, phonons or spin–orbit coupling", "program": "dft", "known_error": "We have no test on magnets, and in our tests on 54 other crystals with direct gaps over 1.2 eV, it missed the refractive index measured below the gap by 3% on average."}, "notes": ["The onsets share the error of HSE06's gap. In our one test on a magnet of a 4d or 5d metal HSE06's gap was about 2 eV wider than the measured one, and in 44 magnetic insulators of 3d metals it missed by 0.7 eV on average.", "The remaining notes are on the crystal's structure and ground state.", "r²SCAN can choose the wrong magnetic order, or give one to a crystal that really has none."], "caution": "Some of these results are doubtful; see the notes after them.", "values": {"refractive_index_at_long_wavelengths": 1.78, "electronic_permittivity": 3.18, "refractive_index_at_589_nm": 1.99, "refractive_index_at_589_nm_by_polarisation": {"at 31° from a": 1.77, "along b": 1.92, "at 37° from c": 2.24}, "birefringence_at_long_wavelengths": 0.204, "birefringence_at_589_nm": 0.476, "abbe_number": null, "onset_of_direct_absorption_at_1_per_μm_eV": 2.3, "onset_above_band_gap_eV": 0.04, "onset_of_direct_absorption_at_10_per_μm_eV": 2.45, "direct_absorption_at_589_nm_per_μm": 0, "efficiency_of_an_ideal_solar_cell_0.5_μm_thick_by_direct_absorption_percent": 16.3}, "structure": {"cell": {"a": 4.287, "b": 7.45, "c": 5.586, "beta": 95.43}, "sites": [["Ag", "2i", 0, 0.2512, 0], ["Sr", "1g", 0.5, 0, 0.5], ["Ru", "1h", 0.5, 0.5, 0.5], ["F", "2m", -0.003, 0, 0.2575], ["F", "2n", 0.1254, 0.5, 0.2922], ["F", "4o", 0.3946, 0.2997, 0.7064]], "relaxed_in": "r²SCAN", "starting_structure": "a calculated one from the Alexandria database"}, "ground_state": {"method": "r²SCAN", "program": "dft", "energy_above_hull_meV_per_atom": 45, "magnetic_order": "antiferromagnetic"}, "notes_on_the_results": {"notes": ["Every transition is moved up by 1.47 eV, which makes the least direct gap 2.26 eV, as in HSE06. That is also its band gap.", "The transition across r²SCAN's least direct gap is forbidden or nearly so: its Kane energy 2|p|²/m is under 0.01 eV. No transition at that point up to 3.0 eV higher has a mean Kane energy of 1 eV.", "Some polarisation reaches 1 per μm at 2.26 eV, and at 2.49 eV all of them do, a spread of 0.23 eV. The first polarisation lies along b and the last at 32° from a, 90° apart.", "Up to 9 eV, the mean ε₂, smoothed by 0.1 eV, has 6 peaks, of which the lowest in energy and the most prominent are 2.7 at 2.5 eV, 0.86 at 3.6 eV, 1.2 at 4.8 eV and 1.1 at 5.4 eV.", "The mean index rises by 0.1675 from 656 to 486 nm, for an Abbe number of 5.9, which doesn't count, since the crystal absorbs at or near those wavelengths.", "Sunlight (AM1.5G) offers 9.6 mA/cm² above the band gap of 2.26 eV, of which a film 500 nm thick on a mirror, with no reflection at its front, absorbs 9.1. With only the radiative loss of a perfect absorber with that gap, a film's efficiency would be 16.3%. That is as uncertain as the absorption near the edge.", "The shift exceeds the gap that it corrects, so the strength of the absorption near the edge is uncertain. Where that absorption is strong, the index is uncertain too, even at long wavelengths. In a magnet one shift for all transitions is crude, and those within an ion's own shell, which colour many such crystals, are missing.", "The remaining notes are on the crystal's structure and ground state.", "Without a U, the gap in r²SCAN of a compound with moments on an open d shell can be several times too narrow.", "The ground state leaves out spin–orbit coupling, which is strong on Ru, and can change or remove the moments, and with them the order and any gap."]}, "run_times": {"this_property": ["HSE06 single point with band energies (24 atoms, 24 k-points, bands at 6 k-points, spin-polarised): 2.0 min on 16 vCPUs (AMD EPYC).", "r²SCAN single point with independent-particle optics, 2 runs (24 atoms, 120 k-points, spin-polarised): 40 s (1 k-point for the optics, 52 empty bands) and 19 min (95 empty bands, k·p interpolation between the k-points) on 16 vCPUs (AMD EPYC).", "Together these used 5.8 vCPU-hours."]}}